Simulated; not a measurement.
{"material": "TiRu on α-Ga₂O₃(11-20)", "family": "contacts to zinc oxide and gallium oxide", "design": {"semiconductor": "alpha-Ga2O3", "face": "(11-20)", "contact": "TiRu"}, "name": "TiRu on α-Ga₂O₃(11-20)", "semiconductor": "alpha-Ga2O3", "semiconductor_face": "(11-20)", "contact": "TiRu", "contact_structure": "relaxed from COD 1537946", "contact_space_group": "Pm-3m", "spin": "none, so any magnetic order is left out", "terminating_element": null, "segregated_element": null, "method": "Periodic cells of alternating semiconductor and contact, each with two interfaces and its own orientation of the contact, which takes the strain. The learned potential PET-MAD chose each cell's endings and arrangement. Our DFT code then relaxed all but the semiconductor's middle in r²SCAN (PAW, 480 eV). A barrier joins r²SCAN's Fermi level to the bulk's HSE06 band edges through the electrostatic potential in that middle, with spin–orbit coupling in the valence edge. It and the interface energy are means of the cell's two interfaces. The interface energy is against the bulk semiconductor and the strained contact, whose strain energy is the learned potential's, at the chemical potentials given, which are in the middle of any range that is left free, and against the pure element for any added atoms. That with no reservoir has each cell at the potentials that favour it least, of those that the two crystals allow. A relaxation has settled once its forces are under 0.12 eV/Å and the next step promises under 0.03 eV, or once they are under 0.35 eV/Å and two steps have gained under 0.03 eV.", "check_against_measurements": {"summary": "This method failed its comparison with measurements on such contacts. Against published electron barriers of 28 contacts on ZnO and β-Ga₂O₃, it was 0.57 eV off (root mean square), and 0.28 eV too low on average. The difference between two contacts was 0.75 eV off, which is worse than the 0.25 eV of predicting none, as it makes barriers vary with the metal far more than measured ones do. Compounds and interface energies are unchecked. That comparison came before the search was made to favour stoichiometric faces, and a rerun of most of its cases was still worse than predicting none. The calculated gaps of ZnO and β-Ga₂O₃ are only 2.50 and 4.19 eV, against a measured 3.35 (as quoted in Allen's thesis, University of Canterbury, 2008) and 4.88 (as quoted by Mock et al., Physical Review B 96, 245205, 2017), so hole barriers are probably too low. So these values are this method's, and aren't known to be a real contact's.", "properties": {}}, "notes": ["every interface is clean and at 0 K; the search lets the outer 3 to 4 Å of each crystal mix, which for a reactive metal can take up most or all of the contact, as that may be only 11 Å thick", "the search is short and can miss the lowest arrangement, and the barriers have no image lowering or band bending", "the k-mesh is shifted to leave out the zone's centre, so states at a band's very edge aren't sampled; a negative barrier means that the Fermi level lies in the band, and its size is rough", "VASP supplied the band edges' small steps from the k-mesh to the true extrema, and the spin–orbit shift", "in choosing the cells, any more or less O than a stoichiometric face has was priced at whichever end of the semiconductor's range of chemical potentials favours it least"], "caution": "Some of these results are doubtful; see the notes after them.", "electron_barrier_eV": 0.34, "hole_barrier_eV": 4.28, "hse06_band_gap_eV": 4.62, "interface_energy_J_per_m2": -2.45, "interface_energy_with_no_reservoir_J_per_m2": 1.1, "values_are": "means over the cells", "cells_without_a_result": 0, "barrier_standard_error_eV": 0.19, "barrier_standard_error_is": "from the 0.27 eV by which such a contact's cells usually scatter", "chemical_potentials_against_the_elements_eV": {"Ga": -2.59, "O": -1.72, "Ti": -0.85, "Ru": -0.85}, "cells": [{"contact_face": "(110)", "contact_strains_percent": [3.3, -6.1], "area_angstrom2": 38.7, "formula": "Ga32O56Ru12Ti18", "electron_barrier_eV": 0.16, "hole_barrier_eV": 4.47, "interface_energy_J_per_m2": -2.59, "rough_electron_barriers_at_the_semiconductors_upper_and_lower_faces_from_the_field_in_its_middle_eV": [0.08, 0.23], "k_mesh": [6, 4, 1], "largest_force_eV_per_angstrom": 0.046, "relaxation_settled": true, "thickest_mixed_layer_angstrom": 0.8, "contact_atoms": 30, "contact_atoms_over_3.6_angstrom_from_the_semiconductors": 12, "structure_from_the_learned_potential": {"lattice_angstrom": [[5.325, 0.0, 0.0], [0.659, 7.264, 0.0], [-1.007, -0.476, 33.867]], "species": ["Ru", "Ru", "Ru", "Ti", "Ti", "Ti", "O", "Ti", "Ti", "Ti", "O", "O", "O", "O", "O", "O", "Ga", "Ga", "Ga", "Ga", "O", "O", "O", "O", "O", "O", "Ga", "Ga", "Ga", "Ga", "O", "O", "O", "O", "O", "O", "Ga", "Ga", "Ga", "Ga", "O", "O", "O", "O", "O", "O", "Ga", "Ga", "Ga", "Ga", "O", "O", "O", "O", "O", "O", "Ga", "Ga", "Ga", "Ga", "O", "O", "O", "O", "O", "O", "Ga", "Ga", "Ga", "Ga", "O", "O", "O", "O", "O", "O", "Ga", "Ga", "Ga", "Ga", "O", "O", "O", "O", "O", "O", "Ga", "Ga", "Ga", "Ga", "O", "O", "O", "O", "O", "O", "Ti", "Ti", "Ti", "O", "Ti", "Ti", "Ru", "Ru", "Ti", "Ru", "Ti", "Ti", "Ti", "Ru", "Ru", "Ru", "Ti", "Ti", "Ti", "Ru", "Ru", "Ru"], "cartesian_positions_angstrom": [[2.184, 0.332, -13.62], [4.171, 2.72, -13.58], [0.925, 5.149, -13.549], [1.529, 2.785, -13.526], [4.872, 0.313, -13.448], [3.533, 5.137, -13.071], [4.252, 6.934, -12.03], [5.755, 5.608, -11.205], [1.947, 0.712, -11.214], [4.35, 2.766, -11.208], [4.104, 4.527, -10.796], [2.101, 6.431, -10.484], [0.446, 1.786, -10.395], [3.024, 1.856, -9.956], [1.08, 4.365, -9.54], [5.1, 6.562, -9.426], [1.391, 2.627, -8.826], [4.622, 4.73, -8.705], [4.348, 1.024, -8.703], [1.646, 6.17, -8.636], [4.745, 2.892, -8.074], [0.942, 0.745, -8.04], [3.142, 5.417, -7.79], [5.813, 5.429, -7.18], [2.131, 2.924, -7.09], [3.544, 0.705, -7.022], [1.642, 1.068, -6.248], [4.027, 2.577, -6.252], [1.971, 4.65, -6.209], [4.337, 6.221, -6.202], [3.862, 4.341, -5.511], [2.449, 6.549, -5.517], [5.496, 1.824, -5.303], [2.828, 1.825, -4.769], [1.198, 4.335, -4.514], [5.117, 6.557, -4.511], [1.357, 2.582, -3.738], [4.298, 1.05, -3.738], [4.627, 4.682, -3.738], [1.687, 6.214, -3.738], [0.873, 0.713, -2.982], [4.781, 2.919, -2.982], [3.157, 5.448, -2.76], [5.819, 5.448, -2.225], [3.536, 0.713, -2.003], [2.119, 2.919, -2.003], [4.349, 6.214, -1.246], [1.965, 4.682, -1.246], [1.635, 1.05, -1.246], [4.019, 2.582, -1.246], [3.865, 4.345, -0.489], [2.449, 6.551, -0.489], [5.49, 1.816, -0.267], [2.827, 1.816, 0.267], [1.203, 4.345, 0.489], [5.111, 6.551, 0.489], [1.357, 2.582, 1.246], [4.298, 1.05, 1.246], [4.627, 4.682, 1.246], [1.687, 6.214, 1.246], [0.873, 0.713, 2.003], [4.781, 2.919, 2.003], [3.157, 5.448, 2.225], [0.494, 5.448, 2.76], [3.536, 0.713, 2.982], [2.119, 2.919, 2.982], [4.349, 6.214, 3.738], [1.965, 4.682, 3.738], [1.635, 1.05, 3.738], [4.019, 2.582, 3.738], [3.865, 4.339, 4.508], [2.456, 6.559, 4.514], [5.489, 1.808, 4.756], [2.824, 1.817, 5.32], [1.216, 4.334, 5.519], [5.121, 6.55, 5.506], [4.642, 4.693, 6.201], [4.302, 1.05, 6.232], [1.696, 6.217, 6.22], [1.362, 2.567, 6.275], [4.807, 2.936, 6.993], [0.848, 0.713, 7.047], [3.169, 5.461, 7.174], [0.526, 5.472, 7.795], [3.558, 0.786, 8.082], [2.054, 2.845, 8.192], [4.342, 6.218, 8.683], [4.053, 2.631, 8.664], [1.986, 4.755, 8.76], [1.49, 0.97, 8.807], [3.894, 4.359, 9.345], [2.528, 6.548, 9.506], [5.354, 1.756, 9.906], [4.881, 6.416, 10.588], [1.732, 4.392, 10.668], [2.378, 1.494, 11.33], [4.135, 0.87, 11.298], [3.51, 5.134, 11.262], [1.012, 2.957, 11.534], [4.42, 3.475, 11.637], [4.201, 3.458, 13.56], [0.872, 5.881, 13.542], [4.894, 1.016, 13.667], [3.525, 5.884, 13.69], [2.19, 1.023, 13.411], [1.538, 3.461, 13.83], [0.55, 2.241, 15.899], [2.558, 4.694, 15.901], [4.53, 7.096, 15.862], [1.864, 7.086, 15.888], [3.234, 2.238, 15.909], [5.202, 4.696, 15.912], [4.168, 3.49, 18.148], [0.889, 5.862, 18.146], [2.227, 1.044, 18.096], [4.884, 1.044, 18.135], [1.532, 3.453, 18.123], [3.538, 5.889, 18.172]]}, "structure_relaxed_in_r2scan": {"lattice_angstrom": [[5.325, 0.0, 0.0], [0.659, 7.264, 0.0], [-0.989, -0.527, 33.838]], "species": ["Ru", "Ru", "Ru", "Ti", "Ti", "Ti", "O", "Ti", "Ti", "Ti", "O", "O", "O", "O", "O", "O", "Ga", "Ga", "Ga", "Ga", "O", "O", "O", "O", "O", "O", "Ga", "Ga", "Ga", "Ga", "O", "O", "O", "O", "O", "O", "Ga", "Ga", "Ga", "Ga", "O", "O", "O", "O", "O", "O", "Ga", "Ga", "Ga", "Ga", "O", "O", "O", "O", "O", "O", "Ga", "Ga", "Ga", "Ga", "O", "O", "O", "O", "O", "O", "Ga", "Ga", "Ga", "Ga", "O", "O", "O", "O", "O", "O", "Ga", "Ga", "Ga", "Ga", "O", "O", "O", "O", "O", "O", "Ga", "Ga", "Ga", "Ga", "O", "O", "O", "O", "O", "O", "Ti", "Ti", "Ti", "O", "Ti", "Ti", "Ru", "Ru", "Ti", "Ru", "Ti", "Ti", "Ti", "Ru", "Ru", "Ru", "Ti", "Ti", "Ti", "Ru", "Ru", "Ru"], "cartesian_positions_angstrom": [[2.152, 0.383, -13.629], [4.14, 2.769, -13.556], [0.882, 5.178, -13.554], [1.51, 2.813, -13.527], [4.841, 0.342, -13.414], [3.478, 5.193, -13.211], [4.207, 6.954, -12.019], [5.72, 5.632, -11.203], [1.907, 0.692, -11.237], [4.332, 2.777, -11.201], [4.146, 4.503, -10.638], [2.08, 6.405, -10.481], [0.421, 1.787, -10.351], [2.997, 1.852, -9.922], [1.125, 4.363, -9.444], [5.098, 6.566, -9.374], [1.438, 2.61, -8.837], [4.626, 4.711, -8.712], [4.357, 1.04, -8.716], [1.654, 6.149, -8.648], [4.741, 2.885, -8.024], [0.953, 0.729, -8.012], [3.158, 5.423, -7.733], [5.821, 5.434, -7.132], [2.126, 2.908, -7.038], [3.557, 0.714, -6.989], [1.646, 1.064, -6.255], [4.032, 2.574, -6.254], [1.974, 4.649, -6.212], [4.343, 6.221, -6.213], [3.858, 4.33, -5.47], [2.46, 6.558, -5.474], [5.499, 1.82, -5.264], [2.829, 1.822, -4.725], [1.205, 4.342, -4.484], [5.113, 6.55, -4.482], [1.357, 2.582, -3.738], [4.298, 1.05, -3.738], [4.627, 4.682, -3.738], [1.687, 6.214, -3.738], [0.873, 0.713, -2.982], [4.781, 2.919, -2.982], [3.157, 5.448, -2.76], [5.819, 5.448, -2.225], [3.536, 0.713, -2.003], [2.119, 2.919, -2.003], [4.349, 6.214, -1.246], [1.965, 4.682, -1.246], [1.635, 1.05, -1.246], [4.019, 2.582, -1.246], [3.865, 4.345, -0.489], [2.449, 6.551, -0.489], [5.49, 1.816, -0.267], [2.827, 1.816, 0.267], [1.203, 4.345, 0.489], [5.111, 6.551, 0.489], [1.357, 2.582, 1.246], [4.298, 1.05, 1.246], [4.627, 4.682, 1.246], [1.687, 6.214, 1.246], [0.873, 0.713, 2.003], [4.781, 2.919, 2.003], [3.157, 5.448, 2.225], [0.494, 5.448, 2.76], [3.536, 0.713, 2.982], [2.119, 2.919, 2.982], [4.349, 6.214, 3.738], [1.965, 4.682, 3.738], [1.635, 1.05, 3.738], [4.019, 2.582, 3.738], [3.874, 4.345, 4.481], [2.454, 6.554, 4.488], [5.488, 1.807, 4.718], [2.826, 1.818, 5.282], [1.219, 4.326, 5.489], [5.134, 6.553, 5.468], [4.65, 4.697, 6.208], [4.303, 1.044, 6.232], [1.705, 6.217, 6.229], [1.373, 2.568, 6.287], [4.807, 2.932, 6.957], [0.861, 0.723, 7.004], [3.18, 5.466, 7.127], [0.529, 5.468, 7.757], [3.587, 0.782, 8.021], [2.051, 2.836, 8.157], [4.341, 6.232, 8.701], [4.062, 2.628, 8.656], [1.989, 4.763, 8.78], [1.438, 0.995, 8.814], [3.883, 4.359, 9.296], [2.51, 6.574, 9.42], [5.332, 1.767, 9.869], [4.844, 6.421, 10.568], [1.742, 4.42, 10.65], [2.364, 1.506, 11.326], [4.131, 0.884, 11.339], [3.511, 5.142, 11.28], [1.01, 2.989, 11.54], [4.419, 3.472, 11.628], [4.186, 3.446, 13.557], [0.871, 5.871, 13.56], [4.853, 1.011, 13.677], [3.518, 5.876, 13.69], [2.131, 1.023, 13.398], [1.505, 3.441, 13.835], [0.536, 2.234, 15.9], [2.55, 4.677, 15.891], [4.509, 7.092, 15.851], [1.856, 7.082, 15.874], [3.216, 2.238, 15.911], [5.19, 4.683, 15.912], [4.172, 3.477, 18.114], [0.874, 5.868, 18.114], [2.225, 1.03, 18.078], [4.871, 1.037, 18.127], [1.532, 3.454, 18.124], [3.524, 5.874, 18.141]]}}, {"contact_face": "(110)", "contact_strains_percent": [3.3, -6.1], "area_angstrom2": 38.7, "formula": "Ga33O56Ru16Ti21", "electron_barrier_eV": 0.53, "hole_barrier_eV": 4.1, "interface_energy_J_per_m2": -2.32, "rough_electron_barriers_at_the_semiconductors_upper_and_lower_faces_from_the_field_in_its_middle_eV": [0.65, 0.41], "k_mesh": [6, 4, 1], "largest_force_eV_per_angstrom": 0.084, "relaxation_settled": true, "thickest_mixed_layer_angstrom": 1.1, "contact_atoms": 37, "contact_atoms_over_3.6_angstrom_from_the_semiconductors": 18, "structure_from_the_learned_potential": {"lattice_angstrom": [[5.325, 0.0, 0.0], [0.659, 7.264, 0.0], [2.448, 0.05, 35.982]], "species": ["Ru", "Ti", "Ti", "Ti", "Ru", "Ru", "O", "Ti", "Ti", "Ti", "O", "O", "O", "O", "O", "O", "Ga", "Ga", "Ga", "Ga", "O", "O", "O", "O", "O", "O", "Ga", "Ga", "Ga", "Ga", "O", "O", "O", "O", "O", "O", "Ga", "Ga", "Ga", "Ga", "O", "O", "O", "O", "O", "O", "Ga", "Ga", "Ga", "Ga", "O", "O", "O", "O", "O", "O", "Ga", "Ga", "Ga", "Ga", "O", "O", "O", "O", "O", "O", "Ga", "Ga", "Ga", "Ga", "O", "O", "O", "O", "O", "O", "Ga", "Ga", "Ga", "Ga", "O", "O", "O", "O", "O", "O", "Ga", "Ga", "Ga", "Ga", "O", "O", "O", "O", "O", "O", "Ti", "Ti", "Ti", "Ga", "Ru", "O", "Ti", "Ru", "Ru", "Ti", "Ru", "Ti", "Ru", "Ru", "Ru", "Ti", "Ti", "Ti", "Ru", "Ru", "Ru", "Ti", "Ti", "Ti", "Ru", "Ru", "Ru", "Ti", "Ti", "Ti"], "cartesian_positions_angstrom": [[3.178, 7.172, -13.643], [2.173, 4.794, -13.497], [3.769, 2.356, -13.428], [5.91, 7.262, -13.435], [4.841, 4.814, -13.467], [1.13, 2.41, -13.469], [3.762, 0.705, -12.132], [1.919, 1.184, -11.267], [4.109, 6.112, -11.221], [5.538, 3.586, -11.152], [2.461, 6.685, -10.5], [4.026, 4.395, -10.349], [0.325, 1.895, -10.308], [2.868, 1.87, -9.746], [5.152, 6.654, -9.64], [1.19, 4.283, -9.613], [1.632, 6.184, -8.853], [4.32, 1.106, -8.778], [1.439, 2.56, -8.686], [4.575, 4.641, -8.564], [0.87, 0.709, -8.024], [4.801, 2.883, -7.951], [3.076, 5.459, -7.803], [5.779, 5.463, -7.282], [3.515, 0.712, -7.048], [2.13, 2.942, -6.994], [1.612, 1.037, -6.252], [1.958, 4.709, -6.238], [4.333, 6.255, -6.217], [4.006, 2.563, -6.202], [3.876, 4.366, -5.521], [2.432, 6.546, -5.507], [5.491, 1.808, -5.276], [2.825, 1.804, -4.749], [1.197, 4.345, -4.527], [5.113, 6.559, -4.52], [1.357, 2.582, -3.738], [4.298, 1.05, -3.738], [4.627, 4.682, -3.738], [1.687, 6.214, -3.738], [0.873, 0.713, -2.982], [4.781, 2.919, -2.982], [3.157, 5.448, -2.76], [5.819, 5.448, -2.225], [3.536, 0.713, -2.003], [2.119, 2.919, -2.003], [4.349, 6.214, -1.246], [1.965, 4.682, -1.246], [1.635, 1.05, -1.246], [4.019, 2.582, -1.246], [3.865, 4.345, -0.489], [2.449, 6.551, -0.489], [5.49, 1.816, -0.267], [2.827, 1.816, 0.267], [1.203, 4.345, 0.489], [5.111, 6.551, 0.489], [1.357, 2.582, 1.246], [4.298, 1.05, 1.246], [4.627, 4.682, 1.246], [1.687, 6.214, 1.246], [0.873, 0.713, 2.003], [4.781, 2.919, 2.003], [3.157, 5.448, 2.225], [0.494, 5.448, 2.76], [3.536, 0.713, 2.982], [2.119, 2.919, 2.982], [4.349, 6.214, 3.738], [1.965, 4.682, 3.738], [1.635, 1.05, 3.738], [4.019, 2.582, 3.738], [3.859, 4.343, 4.525], [2.446, 6.556, 4.507], [5.486, 1.813, 4.743], [2.825, 1.809, 5.281], [1.202, 4.361, 5.509], [5.093, 6.549, 5.506], [1.342, 2.577, 6.204], [1.668, 6.228, 6.206], [4.617, 4.704, 6.248], [4.271, 1.043, 6.26], [0.842, 0.703, 7.0], [4.791, 2.931, 7.008], [3.137, 5.478, 7.239], [5.79, 5.456, 7.809], [2.116, 2.869, 7.974], [3.542, 0.73, 8.061], [1.998, 4.661, 8.598], [1.61, 1.054, 8.691], [4.108, 2.574, 8.728], [4.347, 6.18, 8.874], [3.841, 4.323, 9.528], [2.504, 6.648, 9.589], [0.234, 1.803, 9.797], [3.04, 2.061, 10.419], [1.43, 4.45, 10.405], [5.176, 6.699, 10.517], [1.49, 6.21, 11.331], [4.393, 1.098, 11.439], [3.04, 3.767, 11.441], [5.609, 3.644, 11.71], [1.61, 1.415, 11.771], [3.152, 5.576, 12.384], [3.149, 7.24, 13.601], [3.51, 2.439, 13.752], [5.148, 0.053, 13.767], [4.612, 4.925, 13.678], [1.845, 4.788, 13.828], [0.845, 2.402, 13.886], [3.862, 6.08, 15.926], [5.393, 3.656, 15.966], [1.655, 1.226, 15.968], [1.199, 6.085, 15.922], [2.758, 3.656, 15.949], [4.282, 1.217, 15.947], [1.973, 4.866, 18.122], [3.533, 2.449, 18.129], [5.079, 0.02, 18.123], [4.631, 4.867, 18.117], [0.867, 2.445, 18.129], [2.418, 0.021, 18.127], [5.417, 3.658, 20.322], [1.648, 1.239, 20.336], [3.838, 6.065, 20.306], [2.75, 3.658, 20.324], [4.292, 1.242, 20.294], [1.191, 6.061, 20.294]]}, "structure_relaxed_in_r2scan": {"lattice_angstrom": [[5.325, 0.0, 0.0], [0.659, 7.264, 0.0], [2.441, 0.032, 35.962]], "species": ["Ru", "Ti", "Ti", "Ti", "Ru", "Ru", "O", "Ti", "Ti", "Ti", "O", "O", "O", "O", "O", "O", "Ga", "Ga", "Ga", "Ga", "O", "O", "O", "O", "O", "O", "Ga", "Ga", "Ga", "Ga", "O", "O", "O", "O", "O", "O", "Ga", "Ga", "Ga", "Ga", "O", "O", "O", "O", "O", "O", "Ga", "Ga", "Ga", "Ga", "O", "O", "O", "O", "O", "O", "Ga", "Ga", "Ga", "Ga", "O", "O", "O", "O", "O", "O", "Ga", "Ga", "Ga", "Ga", "O", "O", "O", "O", "O", "O", "Ga", "Ga", "Ga", "Ga", "O", "O", "O", "O", "O", "O", "Ga", "Ga", "Ga", "Ga", "O", "O", "O", "O", "O", "O", "Ti", "Ti", "Ti", "Ga", "Ru", "O", "Ti", "Ru", "Ru", "Ti", "Ru", "Ti", "Ru", "Ru", "Ru", "Ti", "Ti", "Ti", "Ru", "Ru", "Ru", "Ti", "Ti", "Ti", "Ru", "Ru", "Ru", "Ti", "Ti", "Ti"], "cartesian_positions_angstrom": [[3.137, 7.16, -13.59], [2.156, 4.797, -13.44], [3.741, 2.356, -13.389], [5.903, 7.264, -13.384], [4.826, 4.815, -13.441], [1.09, 2.418, -13.442], [3.737, 0.7, -12.088], [1.919, 1.2, -11.23], [4.091, 6.118, -11.199], [5.513, 3.582, -11.218], [2.419, 6.683, -10.495], [4.016, 4.403, -10.349], [0.341, 1.914, -10.253], [2.876, 1.872, -9.694], [5.13, 6.643, -9.571], [1.158, 4.312, -9.541], [1.639, 6.178, -8.846], [4.344, 1.122, -8.773], [1.444, 2.588, -8.681], [4.61, 4.656, -8.586], [0.874, 0.7, -7.99], [4.798, 2.898, -7.915], [3.098, 5.461, -7.767], [5.785, 5.462, -7.222], [3.523, 0.723, -7.006], [2.124, 2.934, -6.957], [1.615, 1.036, -6.255], [1.958, 4.709, -6.237], [4.336, 6.252, -6.221], [4.007, 2.565, -6.202], [3.864, 4.358, -5.482], [2.438, 6.55, -5.479], [5.494, 1.807, -5.246], [2.827, 1.808, -4.713], [1.2, 4.35, -4.499], [5.11, 6.555, -4.495], [1.357, 2.582, -3.738], [4.298, 1.05, -3.738], [4.627, 4.682, -3.738], [1.687, 6.214, -3.738], [0.873, 0.713, -2.982], [4.781, 2.919, -2.982], [3.157, 5.448, -2.76], [5.819, 5.448, -2.225], [3.536, 0.713, -2.003], [2.119, 2.919, -2.003], [4.349, 6.214, -1.246], [1.965, 4.682, -1.246], [1.635, 1.05, -1.246], [4.019, 2.582, -1.246], [3.865, 4.345, -0.489], [2.449, 6.551, -0.489], [5.49, 1.816, -0.267], [2.827, 1.816, 0.267], [1.203, 4.345, 0.489], [5.111, 6.551, 0.489], [1.357, 2.582, 1.246], [4.298, 1.05, 1.246], [4.627, 4.682, 1.246], [1.687, 6.214, 1.246], [0.873, 0.713, 2.003], [4.781, 2.919, 2.003], [3.157, 5.448, 2.225], [0.494, 5.448, 2.76], [3.536, 0.713, 2.982], [2.119, 2.919, 2.982], [4.349, 6.214, 3.738], [1.965, 4.682, 3.738], [1.635, 1.05, 3.738], [4.019, 2.582, 3.738], [3.862, 4.348, 4.501], [2.444, 6.553, 4.483], [5.491, 1.819, 4.71], [2.829, 1.813, 5.255], [1.195, 4.356, 5.476], [5.099, 6.557, 5.481], [1.349, 2.585, 6.214], [1.67, 6.222, 6.207], [4.618, 4.706, 6.252], [4.277, 1.048, 6.262], [0.858, 0.709, 6.959], [4.796, 2.927, 6.98], [3.135, 5.466, 7.185], [5.803, 5.463, 7.781], [2.132, 2.879, 7.956], [3.552, 0.731, 8.037], [2.033, 4.681, 8.609], [1.621, 1.051, 8.673], [4.137, 2.57, 8.738], [4.38, 6.193, 8.898], [3.861, 4.329, 9.483], [2.528, 6.63, 9.529], [0.241, 1.781, 9.726], [3.049, 2.055, 10.455], [1.478, 4.459, 10.403], [5.212, 6.701, 10.517], [1.548, 6.246, 11.336], [4.388, 1.087, 11.49], [3.081, 3.772, 11.44], [5.65, 3.636, 11.682], [1.609, 1.398, 11.789], [3.141, 5.553, 12.412], [3.139, 7.226, 13.624], [3.458, 2.426, 13.835], [5.098, 0.04, 13.774], [4.577, 4.883, 13.71], [1.792, 4.768, 13.841], [0.791, 2.392, 13.896], [3.829, 6.06, 15.948], [5.354, 3.636, 15.999], [1.618, 1.206, 15.99], [1.168, 6.063, 15.93], [2.71, 3.633, 15.97], [4.256, 1.2, 15.965], [1.94, 4.845, 18.14], [3.492, 2.423, 18.155], [5.05, -0.002, 18.146], [4.604, 4.841, 18.143], [0.83, 2.42, 18.153], [2.384, -0.008, 18.15], [5.388, 3.636, 20.341], [1.616, 1.214, 20.347], [3.808, 6.046, 20.327], [2.719, 3.636, 20.328], [4.265, 1.213, 20.312], [1.162, 6.049, 20.314]]}}], "notes_on_the_results": {"notes": ["in cells 1 and 2 one or more of the contact's atoms have at least four O neighbours, as in their oxide, which the mixed layer's thickness can miss; the barrier is that of this reacted interface", "in cells 1 and 2 the two interfaces together hold much more O than the semiconductor's formula gives, as the search could add and remove atoms; a real contact with less O to draw on could have another barrier", "at electron barriers under 0.27 eV the Fermi level is inside r²SCAN's own conduction band, whose electrons may hold the barrier up", "a negative interface energy may mean that the two crystals gain by reacting, or may come from where a free chemical potential was put in its range. The barrier is that of the arrangements found, and another search could give a different one", "the search could add or remove atoms at the chemical potentials given, as if from a reservoir, and the interface energy includes what that gained; had the two crystals been their only source, with pure elements left over, the same cells would give 1.10 J/m², or less if those elements reacted in turn"]}, "run_times": ["structure search with the learned potential PET-MAD, 2 runs (118 to 126 atoms): 578 to 592 s each on 16 vCPUs (AMD EPYC).", "r²SCAN relaxation in our DFT code, 2 runs (118 to 126 atoms): 187 to 286 s each on 16 vCPUs (Intel Xeon).", "r²SCAN single point in our DFT code (118 atoms): 244 s on 16 vCPUs (AMD EPYC).", "r²SCAN single point in our DFT code (126 atoms): 113 s on 16 vCPUs (AMD EPYC)."]}